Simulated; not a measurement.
{"subject": "Segregation of F as an interstitial to the coincidence interface of NiAl(110) with Ta-terminated WC-type TaN(0001)", "series": ["Guests as interstitials at the coincidence interface of NiAl(110) with Ta-terminated WC-type TaN(0001), in which the guest changes", "F as an interstitial at the interfaces of NiAl (CsCl type), in which the other material or the faces that meet changes"], "method": "Plane-wave PAW r²SCAN, at a cutoff of 570 eV, with no spin–orbit coupling, zero-point energy or entropy. The periodic cell has 296 sites and one guest for every 1.51 nm² of the interface, 11.8 Å from its images. Its size is fixed, and its second interface, whose atoms are held, is 12.5 Å away across the NiAl. The learned potential PET-MAD proposed forms at the interface from 66 starts. r²SCAN relaxed 9 of those forms, mostly the likeliest to be lowest. The perfect crystal, in a cell of 128 sites, was searched likewise. Throughout, the perfect crystal included, the guest is an added atom. It may prefer another sort of site, which isn't compared here. A guest beside a vacancy wasn't tried, and a large one may lie lower there. Nor was it tried on the sites of the TaN or inside that, where it may lie lower. Relaxations ran to 0.015 eV/Å, looser than the program's default, on 3 k-points with a Gaussian smearing of 0.25 eV. Each energy is a single point on 17 k-points, at a smearing of 0.15 eV, with a search for lower electronic states, extrapolated to no smearing. In those the program solves a few k-points and interpolates to the rest, which isn't its default, and the search's trials take a coarser mesh. The other cells' meshes are about as dense. The other methods are such single points on r²SCAN's lowest structures, scaled to their own volume of NiAl: PBEsol (510 eV, lengths × 0.9993) and RPBE (510 eV, lengths × 1.0186). Neighbours are an element's atoms up to 1.25 times as far as its nearest. A Bader charge is left out where the program warned that the basins are ill-defined. A segregation energy is a form's energy less that of the guest's lowest form in the perfect crystal, so a negative one means that the interface binds it. Whether the guest would dissolve or precipitate isn't tested.", "known_errors": "In our tests on 6 cases at interfaces, twice the area moved the lowest segregation energy by 0.04 eV on average (8% of the mean size, and at most 0.11 eV), and the change in the work of separation by 0.07 eV on average (8% of the mean size, and at most 0.18 eV). Harder searches on other potentials found a form over 0.05 eV lower, in the bulk or at the interface, in none of 20 random cases, and on the faces in 4 of 20. None of those tests had a compound wire or SiO2. An added guest in a conducting compound has many forms. ", "lab_check": "Too few measurements could be compared to pass or fail our segregation energies at interfaces. Against the only one, a loosely measured enthalpy at Al's interface with Al₂O₃, r²SCAN bound the guest too weakly, by 57% of the measured size.", "clean_interface": {"method": "r²SCAN", "surface_cells_of_wire_and_partner": [13, 20], "angle_between_their_shortest_lattice_vectors_deg": 16.1, "wire_strain_percent": 0, "partner_principal_strains_percent": [1.5, -0.6], "wire_thickness_A": 12.5, "partner_thickness_A": 11.0, "wire_atoms_in_a_full_layer": 26, "wire_atoms_added_at_the_interface": 0, "wires_outer_layers": [{"atoms": 26, "spacing_from_the_partners_first_layer_A": 2.31}], "pairs_across_the_interface": {"Al-N": {"shortest_A": 3.79}, "Al-Ta": {"shortest_A": 2.63, "within_3.49_A": {"pairs_per_nm2": 24.5, "mean_A": 2.92}}, "Ni-N": {"shortest_A": 3.62}, "Ni-Ta": {"shortest_A": 2.47, "within_3.53_A": {"pairs_per_nm2": 26.5, "mean_A": 2.9}}}, "work_of_separation_J_m2": 4.13, "work_of_parting_one_layer_within_the_wire_J_m2": 3.11, "found_by": "learned potentials' searches over translations and the number of the wire's formula units, with the lowest forms relaxed in r²SCAN. The orientation and termination were chosen, and the interface was kept sharp."}, "in_the_perfect_crystal": [{"form": "interstitial", "r²SCAN": {"nearest_site_of_the_clean_cell_A": 1.5, "guest_to_neighbours_A": {"Al": [1.78, 1.78], "Ni": [2.1, 2.11, 2.59, 2.6]}, "guest_Voronoi_volume_A3": 9.3, "largest_move_of_the_host_A": 0.37}}], "at_the_interface": [{"form": "interstitial, 0.6 Å from the plane, towards the TaN", "such_places_per_nm2": 0.66, "r²SCAN": {"nearest_site_of_the_clean_cell_A": 1.72, "guest_to_neighbours_A": {"Ta": [2.03, 2.06, 2.06], "Al": [2.27, 2.73], "N": [2.6, 2.6, 2.67]}, "guest_Voronoi_volume_A3": 11.0, "largest_move_of_the_host_A": 0.47, "segregation_energy_eV": -1.49}}, {"form": "interstitial, 0.6 Å from the plane, towards the TaN", "such_places_per_nm2": 0.66, "r²SCAN": {"nearest_site_of_the_clean_cell_A": 1.75, "guest_to_neighbours_A": {"Ta": [2.05, 2.06, 2.07], "Al": [2.27], "Ni": [2.62, 3.11, 3.27], "N": [2.64, 2.65, 2.71]}, "guest_Voronoi_volume_A3": 11.2, "largest_move_of_the_host_A": 0.53, "guest_Bader_charge_e": -0.87, "segregation_energy_eV": -1.44}}, {"form": "interstitial, on the plane", "such_places_per_nm2": 0.66, "r²SCAN": {"nearest_site_of_the_clean_cell_A": 1.73, "guest_to_neighbours_A": {"Al": [1.93], "Ta": [2.09, 2.14, 2.15], "Ni": [2.25], "N": [2.57]}, "guest_Voronoi_volume_A3": 10.5, "largest_move_of_the_host_A": 0.49, "guest_Bader_charge_e": -0.92, "segregation_energy_eV": -1.4}}, {"form": "interstitial, on the plane", "such_places_per_nm2": 0.66, "r²SCAN": {"nearest_site_of_the_clean_cell_A": 1.74, "guest_to_neighbours_A": {"Al": [1.94], "Ta": [2.12, 2.15, 2.21], "Ni": [2.25, 2.67], "N": [2.64]}, "guest_Voronoi_volume_A3": 10.8, "largest_move_of_the_host_A": 0.53, "guest_Bader_charge_e": -0.92, "segregation_energy_eV": -1.38}}, {"form": "interstitial, 0.6 Å from the plane, towards the TaN", "such_places_per_nm2": 0.66, "r²SCAN": {"nearest_site_of_the_clean_cell_A": 1.76, "guest_to_neighbours_A": {"Ta": [2.03, 2.03, 2.04], "Al": [2.47], "N": [2.58, 2.62, 2.67], "Ni": [2.59, 2.72]}, "guest_Voronoi_volume_A3": 11.2, "largest_move_of_the_host_A": 0.3, "guest_Bader_charge_e": -0.85, "segregation_energy_eV": -1.32}}, {"form": "interstitial, on the plane", "such_places_per_nm2": 0.66, "r²SCAN": {"nearest_site_of_the_clean_cell_A": 1.33, "guest_to_neighbours_A": {"Al": [1.83], "Ta": [2.11, 2.13, 2.13], "Ni": [2.46, 2.87, 3.04]}, "guest_Voronoi_volume_A3": 10.8, "largest_move_of_the_host_A": 0.53, "segregation_energy_eV": -1.31}}], "lowest_form": {"segregation_energy_eV": {"r²SCAN": -1.49, "PBEsol": -1.41, "RPBE": -1.39}, "agreement": "The methods agree on the sign. In r²SCAN, PBEsol and RPBE the interface binds the guest. They span 0.10 eV, or 7% of the largest."}, "cohesion": {"method": "The cell is parted between its two materials by 13 Å of vacuum, with a dipole correction, and relaxed. The change in the work of separation is the guest's energy on the faces less that in its lowest form at the interface (Rice and Wang's measure), so a positive one strengthens it and a negative one embrittles it. This is ideal brittle parting, with no plasticity, and it matters only as far as the guest gathers there. r²SCAN relaxed 6 of the potential's forms on the faces. The two materials stay joined at the cell's second interface.", "lab_check": "This sort missed its lab check, of the sign of a guest's effect on adhesion. With the guest in the lowest form that counted on either face, r²SCAN (in some cases r²SCAN+rVV10) had the right sign in 12 of 13 cases where it lowers a measured adhesion, and in 6 of 11 where it raises one (3 of 11 before we found values on oxides' faces unsound, and stopped counting them). With the guest kept on the wire's face those were 9 of 13 and 9 of 11. Most of the measurements are loose, and a bare face can be far more reactive than a real one.", "doubts": ["Some of these results are doubtful; see the notes after them."], "with_the_guest_on_the_face_of_the_wire": {"form": "added, 1.9 Å beyond the outermost plane of the face of NiAl", "r²SCAN": {"guest_to_neighbours_A": {"Al": [1.68]}, "largest_move_of_the_host_A": 0.23, "guest_Bader_charge_e": -0.9, "change_in_work_function_eV": 0.3, "segregation_energy_eV": -3.84}, "change_in_work_of_separation_eV_per_guest": {"r²SCAN": -2.35, "PBEsol": -2.37, "RPBE": -2.43}, "at_this_coverage": {"r²SCAN": {"J_m2": -0.25, "percent_of_the_clean_work": -6.0}}, "agreement": "The methods agree on the sign. In r²SCAN, PBEsol and RPBE it lowers the work of this parting, which isn't the easiest. They span 0.08 eV, or 3% of the largest."}, "with_the_guest_on_the_face_of_the_other_material": {"form": "added, 1.3 Å beyond the outermost plane of the face of TaN", "r²SCAN": {"guest_to_neighbours_A": {"Ta": [2.2, 2.2, 2.21], "N": [2.77]}, "largest_move_of_the_host_A": 0.05, "guest_Bader_charge_e": -0.78, "change_in_work_function_eV": -0.06, "segregation_energy_eV": -5.32}, "change_in_work_of_separation_eV_per_guest": {"r²SCAN": -3.83, "PBEsol": -3.73, "RPBE": -3.52}, "at_this_coverage": {"r²SCAN": {"J_m2": -0.41, "percent_of_the_clean_work": -9.9}}, "agreement": "The methods agree on the sign. In r²SCAN, PBEsol and RPBE it lowers the work of separation of the interface. They span 0.31 eV, or 8% of the largest."}, "notes_on_the_results": {"doubts": ["In r²SCAN, on the faces, the cell without the guest is magnetic, which may be an artefact.", "The clean NiAl parts more easily within itself, so this isn't where the joint would break, and its own atoms may also gain by staying on the other face."]}}, "structure": {"about": "The lowest form at the interface, relaxed in r²SCAN, in Å, from the guest outwards. The interface is normal to z.", "cell": [[-8.591, 8.099, 0.0], [-5.727, -12.149, 0.0], [-0.058, 0.435, 23.472]], "atoms": "F 0.00 0.00 0.00; Ta -1.93 0.39 0.50; Ta 0.71 -1.89 0.40; Ta 1.47 1.34 0.52; Al -0.83 0.25 -2.10; N -1.17 -1.26 1.94; N -0.42 1.63 1.98; N 1.77 -0.42 1.96; Al 1.96 -0.04 -1.89; Ni 0.40 -1.89 -2.15; Ni 0.51 2.35 -1.77; Ta -0.89 3.16 0.56; Ni -2.31 -1.56 -1.83; Ta -2.35 -2.48 0.49; Ni -2.01 2.32 -1.71; Ta 3.43 -0.78 0.54; Ta -1.61 0.39 3.39; Ta 0.54 -1.63 3.37; Ta 1.26 1.20 3.39; N -3.33 0.79 2.02; N 1.06 -3.27 2.00; Ni 2.97 2.10 -1.64; N 2.50 2.44 1.98; Ni 0.59 0.09 -3.99; Al -3.66 0.46 -1.81; Ni 3.33 -2.08 -1.71; Al -1.05 -3.84 -1.86; Ta -3.78 2.39 0.53; Al -0.98 -1.86 -4.00; Al -0.85 2.20 -3.88; Ta -0.12 -4.52 0.56; Ta 2.00 4.08 0.47; Ni -2.36 0.20 -3.95; Al 1.63 -3.95 -1.82; Ta -4.59 -0.45 0.56; Ta 2.81 -3.70 0.57; Ta 4.26 2.04 0.52; Ta -0.89 3.23 3.41; Ta -2.32 -2.44 3.40; Al 1.97 -1.96 -3.91; Al 1.97 2.12 -3.89; N -2.56 3.62 1.99; N 0.29 4.45 1.96; Al -0.77 4.49 -1.79; Ta 3.41 -0.82 3.42; N -1.84 -4.08 1.99; N -4.02 -2.06 1.99; N 3.91 -2.43 2.01; Al 4.71 0.21 -1.78; N 4.62 0.40 2.01; N -1.13 -1.22 4.83; N -0.42 1.61 4.83; Ni 3.38 0.07 -3.87; Al 2.02 4.20 -2.16; N 1.73 -0.41 4.84; Al -3.64 -3.75 -1.81; Ni 0.43 -3.92 -3.92; Ta -0.17 -4.46 3.42; Ni -5.05 -1.80 -1.70; Ta -3.76 2.42 3.43; Ta 1.97 4.05 3.39; Ta -4.48 -0.42 3.43; Al -3.73 -1.85 -3.85; Ta 2.70 -3.65 3.43; Ta 4.13 2.02 3.42; Al -3.75 2.22 -3.78; Ni 0.54 4.19 -3.96; Al -3.81 4.06 -1.77; N 1.02 -3.24 4.85; N -3.28 0.80 4.87; N 2.45 2.43 4.84; Ni -2.30 -3.91 -3.92; Al -0.87 0.11 -5.95; Ta -0.26 6.05 0.52; Ni -2.27 4.22 -3.75; Ta -3.01 5.26 0.54; Ta -3.05 -5.28 0.54; Ta -5.22 -3.27 0.54; Al 2.01 0.09 -5.95; Ni 0.55 -1.93 -5.96; Ni 0.58 2.13 -5.90; Ni 0.39 -6.11 -1.64; Al 4.85 3.76 -1.78; Al 4.80 -1.94 -3.77; Ni 3.33 -3.96 -3.78; Ni -5.17 0.15 -3.79; N 0.32 -6.09 2.05; N 3.18 5.27 2.00; Al 4.83 2.05 -3.81; N -6.16 -0.01 2.05; Ta -1.61 0.41 6.28; N 3.18 -5.30 2.04; Ta 0.53 -1.62 6.28; Ta 1.25 1.22 6.28; N 5.33 3.25 2.04; N -1.85 -4.05 4.85; N 0.30 4.45 4.85; Ni 1.05 6.31 -1.61; N -2.57 3.63 4.87; N -4.00 -2.04 4.86; Ni -2.32 2.11 -5.85; Ni -2.34 -1.90 -5.96; N 3.88 -2.44 4.87; N 4.59 0.40 4.87; Ni 3.52 4.12 -3.96; Ni -2.13 -6.22 -1.64; Ni 3.13 -5.81 -1.63; Ta 1.97 -6.49 0.58; Ta -0.18 6.06 3.41; Ta -3.04 5.25 3.43; Ni 6.48 1.89 -1.74; Ni -2.46 6.30 -1.71; Ta -3.04 -5.27 3.42; Al -3.78 0.11 -5.88; Ta -5.19 -3.25 3.42; N -1.86 6.47 2.01; Ni 3.42 -1.95 -5.87; Ta -0.90 3.24 6.28; Ta -2.33 -2.43 6.29; Ni 3.44 2.11 -5.89; Al -0.88 -5.99 -3.80; Al -0.90 -3.95 -5.95; Ta 3.39 -0.82 6.31; Al -0.90 4.15 -5.88; Al 1.90 -5.98 -3.76; Ta -0.86 -7.24 0.61; Al -0.82 6.22 -3.80; Al 1.96 -3.96 -5.88; Ni -5.07 -3.93 -3.82; Al 2.03 4.13 -5.92; Al 4.85 0.08 -5.83; N 1.00 7.27 1.99; Al 2.07 6.21 -3.87; Ta 1.98 -6.49 3.45; Ta -0.18 -4.46 6.30; Ta 1.97 4.05 6.28; Ta -4.47 -0.41 6.31; Ta -3.76 2.42 6.33; Ta 2.68 -3.65 6.31; Ta 4.11 2.01 6.30; N 0.30 -6.08 4.88; Al -6.55 -1.95 -3.78; N 3.16 5.26 4.86; N -6.15 -0.02 4.88; N 3.17 -5.27 4.88; N -1.13 -1.21 7.70; N -0.42 1.64 7.69; N 5.31 3.23 4.88; N 1.72 -0.40 7.72; Ni 0.59 0.04 -7.98; Al -3.73 -3.96 -5.89; Ni -5.17 -1.94 -5.86; Al -3.75 4.14 -5.81; Ta -0.89 -7.29 3.45; Al -0.84 2.07 -7.89; Al -0.73 8.01 -1.78; Ni -2.32 0.06 -7.91; Al -0.88 -1.97 -7.98; N -1.85 6.47 4.87; Ni 0.53 -5.95 -5.84; N 0.99 -3.24 7.71; N 2.42 2.45 7.70; Al 2.02 -1.96 -7.95; Ta -2.34 8.10 0.55; Al 2.00 -8.01 -1.77; N -3.26 0.80 7.75; Al 2.01 2.08 -7.96; Ni 0.59 6.15 -5.85; Ni 3.46 0.07 -7.91; Ni -2.26 -6.00 -5.90; Ta -3.04 -5.26 6.30; Ta -0.18 6.08 6.30; Ni -2.33 6.17 -5.78; Ta -3.05 5.26 6.31; Ta -5.19 -3.24 6.32; N 1.01 7.29 4.86; Ni 6.30 2.08 -5.82; N -1.85 -4.03 7.71; N 0.31 4.47 7.70; Ni 0.55 -3.96 -7.97; Ni 0.54 -8.07 -3.78; N -4.00 -2.02 7.72; N -2.57 3.65 7.73; Al -3.75 2.09 -7.84; Ni 0.55 4.12 -7.92; Al -3.75 -1.98 -7.89; Ni 3.38 -5.97 -5.78; N 3.86 -2.45 7.75; N 4.57 0.39 7.75; Ta -2.32 8.09 3.43; Ni -2.30 4.07 -7.86; Ni -2.32 -4.01 -7.94; Ta 1.97 -6.49 6.31; Ni -2.31 8.17 -3.76; Ta -1.54 0.41 9.18; Ta 1.22 1.23 9.16; Ta 0.50 -1.61 9.17; Ta 1.25 -9.31 0.56; Ni -5.21 0.07 -7.86; Al 4.87 -1.97 -7.84; Ni 3.44 -3.99 -7.88; Al 4.87 2.10 -7.89; N -1.13 9.30 2.01; Ni 3.44 4.11 -7.98; Ta -0.90 -7.29 6.31; Ta -0.88 3.30 9.12; Ta -2.33 -2.40 9.16; Ta 3.36 -0.83 9.19; N 0.29 -6.09 7.72; N 3.17 5.27 7.72; N -6.15 -0.02 7.72; N 3.14 -5.27 7.75; N 5.28 3.22 7.72; Al -0.90 6.12 -7.82; Al -0.86 -6.01 -7.95; Al -0.83 -8.03 -5.92; Al -0.90 -0.05 -9.97; Ta 1.25 -9.32 3.44; Ni 6.29 0.07 -7.83; Al 1.96 -5.99 -7.84; Al -0.86 8.17 -5.80; Al 1.97 -8.01 -5.82; Al 2.00 6.11 -7.90; Ta -0.19 -4.46 9.17; Al 2.07 0.02 -9.98; Ta 4.02 2.01 9.17; Ni 0.54 1.96 -10.01; Ta 1.96 4.07 9.17; Ta -4.46 -0.39 9.19; Ni -5.18 -4.02 -7.85; Ni 0.58 -2.01 -10.02; Ta 2.59 -3.67 9.20; N -1.85 6.47 7.74; Ni -2.25 2.00 -9.81; Ta -3.75 2.43 9.24; Al -6.59 -1.97 -7.84; Ni -2.39 -2.04 -9.96; Ta -2.33 8.09 6.33; N -1.13 9.30 4.88; Al -3.79 0.00 -9.89; N 1.04 7.31 7.73; Ni 3.54 -1.96 -9.93; Al -0.89 4.02 -9.94; Ni 3.49 2.09 -9.98; Al -0.90 -4.02 -10.00; Al 2.06 -3.96 -9.95; Al 1.95 4.02 -9.98; Ta -2.98 -5.25 9.18; Ta -0.12 6.09 9.18; Ta -3.04 5.24 9.19; Al 4.91 0.10 -9.91; Ta -5.19 -3.19 9.24; Ni -5.15 -2.03 -9.84; Ni 0.58 -8.05 -7.92; Al -3.67 4.10 -9.89; Ta 1.25 -9.33 6.32; Al -3.76 -4.10 -9.93; Ta 1.95 -6.55 9.15; Ni 0.73 0.23 11.45; Ni 0.46 6.06 -9.84; Al -1.07 -1.45 11.48; Ni 0.62 -5.97 -9.98; Ni -2.85 0.39 11.32; Al -0.95 2.05 11.47; Ta -0.90 -7.34 9.19; Ni -2.30 6.14 -9.81; Al 2.12 -1.74 11.49; Ni -2.34 -6.07 -9.97; Al 2.00 2.46 11.49; Ni 6.36 2.11 -9.87; Ni 0.38 -3.43 11.42; Ni 3.37 -6.02 -9.78; Ni 3.55 0.59 11.42; N -1.15 9.30 7.75; Ni 0.31 4.30 11.37; Ni -2.42 -3.77 11.40; Al -3.85 -1.79 11.52; Ni -2.23 4.17 11.38; Al -3.76 2.04 -11.60; Ta -2.35 8.04 9.24; Ni 3.86 -3.48 11.34; Al 4.91 -1.39 11.53; Ni -5.32 0.64 11.43; Ni 3.29 4.55 11.37; Al -0.88 8.13 -9.84; Al 2.01 -5.27 11.50; Al -0.82 -8.01 -9.98; Al -0.93 -5.67 11.49; Al 5.02 2.75 11.52; Al 2.02 -8.03 -9.91; Ta 1.16 -9.32 9.19; Ni 6.30 0.72 11.59; Al 1.69 6.31 11.56; Al -1.12 6.44 11.61; Al -6.46 -1.53 11.63; Ni 0.77 -7.47 11.46; Ni 0.41 8.30 11.63"}, "run_times": ["relaxations with the learned potential PET-MAD, which propose the guest's sites, 4 runs (128 to 296 atoms): 148 to 905 s each on 16 vCPUs (AMD EPYC, Intel Xeon).", "r²SCAN relaxation, 6 runs (128 to 129 atoms): 193 to 303 s each on 8 vCPUs (AMD EPYC).", "r²SCAN single point, with a search for lower electronic states, in the DFT code, 11 runs (128 to 297 atoms): 37 to 807 s each on one H100.", "r²SCAN single point, with a search for lower electronic states, in the DFT code (129 atoms): 38 s on one H200.", "PBEsol stresses of the perfect crystal, for its lattice, in the DFT code (2 atoms): 5 s on 16 vCPUs (AMD EPYC).", "PBEsol single point, with a search for lower electronic states, in the DFT code, 2 runs (128 to 129 atoms): 22 to 26 s each on one H200.", "RPBE stresses of the perfect crystal, for its lattice, in the DFT code (2 atoms): 7 s on 16 vCPUs (AMD EPYC).", "RPBE single point, with a search for lower electronic states, in the DFT code, 8 runs (128 to 297 atoms): 22 to 283 s each on one H100.", "r²SCAN relaxation, 12 runs (296 to 297 atoms): 786 to 1,389 s each on 16 vCPUs (AMD EPYC, Intel Xeon).", "r²SCAN single point, with a search for lower electronic states, in the DFT code (296 atoms): 2,660 s on 32 vCPUs (AMD EPYC).", "r²SCAN relaxation, 13 runs (296 to 297 atoms): 24 to 61 s each on one H100.", "PBEsol single point, with a search for lower electronic states, in the DFT code, 6 runs (296 to 297 atoms): 47 to 109 s each on one H100."]}